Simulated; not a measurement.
{"formula": "YHfCu2Ga2", "space_group": "P-6m2", "property": "magnetic ground state among collinear orders", "method": {"name": "r²SCAN", "program": "dft", "known_error": "On metals with no moment on V to Ni or in an f shell in our tests, it told rightly whether a magnet has a net moment or is an antiferromagnet in 4 of 7, gave moments to 7 of 18 that have no magnetic order, and made weak magnets' moments several times too large. Its competing phases and elements may have used any of our builds. Put on one zero, their energies agreed within 0.13 meV per atom in nine of ten, but about one magnetic run in fifty ended in another state."}, "notes": ["The moments are spins alone, and a site's is that within a sphere whose radius is about 0.4 of its atom's shortest bond.", "The values with spin–orbit coupling rest on a further run, with no atom moved and the spins started along c. All the others leave it out.", "The polarisation is averaged over about 0.1 eV."], "caution": "Some of these results are doubtful; see the notes after them.", "values": {"magnetic_order": "ferromagnetic", "kind_of_order_is_decided_in_this_method": true, "net_moment_μB_per_formula_unit": 0.71, "magnetisation_T": 0.078, "site_moments_μB": {"Y": 0.14, "Hf": 0.13, "Cu": 0.03}, "spin_polarisation_at_fermi_level_percent": 6, "with_spin_orbit": {"sizes_of_spin_moments_μB": {"Y": 0.16}, "net_spin_moment_μB_per_formula_unit": 0.77}, "without_it_on_the_same_k_points": {"sizes_of_spin_moments_μB": {"Y": 0.16}, "net_spin_moment_μB_per_formula_unit": 0.78}, "list_of_orders": [{"order": "parallel spins", "energy_meV_per_magnetic_atom": 0}, {"order": "no moments", "energy_meV_per_magnetic_atom": 15.8}]}, "structure": {"cell": {"a": 4.223, "c": 6.866}, "sites": [["Y", "1a", 0, 0, 0], ["Hf", "1b", 0, 0, 0.5], ["Cu", "2h", "1/3", "2/3", 0.3031], ["Ga", "2i", "2/3", "1/3", 0.2747]], "relaxed_in": "r²SCAN", "starting_structure": "a calculated one from the Open Quantum Materials Database"}, "ground_state": {"method": "r²SCAN", "program": "dft", "energy_above_hull_meV_per_atom": 6}, "notes_on_the_results": {"notes": ["By their coarse meshes of k-points, the list's energies can be several meV off.", "DFT often gives a metal weak moments that the real one lacks, so this one's may not be real.", "This is the lowest state found from five collinear starts. The list's distances and energies, per Y or Hf atom, are from rougher runs with fewer k-points, on the structure relaxed from parallel spins. With the two compared states relaxed and with the full k-points, the best other state lies 7.0 meV per Y or Hf atom higher."]}}